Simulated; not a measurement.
{"formula": "C10H18O4Pb", "space_group": "P-1", "property": "Seebeck coefficient against doping and temperature", "of": {"carriers": "holes"}, "method": {"name": "Boltzmann equation at a constant relaxation time, on r²SCAN's bands with spin–orbit coupling and without rVV10", "program": "The DFT code and BoltzTraP2 26.3.1", "known_error": "In our only tests with gaps over 1 eV in r²SCAN, on three oxides and TiCoSb, whose gaps reach 2.2 eV, it fell short of all 14 measured coefficients, typically by a third. Our checks add no k-points between the lines that a note describes, so a value can occasionally be off by several times what they show, above all where many bands cross near an edge, as in a supercell."}, "notes": ["Each mass is that of one parabolic band with as many holes and the same conductivity or Seebeck coefficient.", "While one sign of carrier conducts, the coefficient depends on how the relaxation time changes with energy, and not on its length. The second set of values has scattering in proportion to the density of states, which in doped crystals missed measurements by more, nearly always falling short, and sometimes had the wrong sign.", "The highest power factor is sought among the dopings of 10¹⁷ to 10²¹ per cm³ that give the coefficient the carriers' own sign, and leave the Fermi level within 0.5 eV of the gap.", "Doping only moves the Fermi level in the static crystal's bands, which is crude at 10²¹ per cm³. Phonon drag and polarons are left out, and whether the crystal can be so doped or so heated isn't calculated.", "The remaining notes are on the crystal's structure and ground state.", "The gap in r²SCAN+rVV10 is typically 20 to 30% too narrow, by our tests.", "With spin–orbit coupling a gap in r²SCAN+rVV10 is usually too narrow, so it needn't be nearer the real one than the gap without."], "caution": "Some of these results are doubtful; see the notes after them.", "structure": {"cell": {"a": 4.59, "b": 7.12, "c": 17.781, "alpha": 91.51, "beta": 95.51, "gamma": 90.38}, "sites": [["Pb", "2i", 0.2229, 0.2568, 0.0411], ["H", "2i", 0.0365, 0.7001, 0.4895], ["H", "2i", 0.0747, 0.1305, 0.3128], ["H", "2i", 0.1436, 0.13, 0.458], ["H", "2i", 0.1422, 0.8556, 0.2275], ["H", "2i", 0.2017, 0.3621, 0.3155], ["H", "2i", 0.2127, 0.5406, 0.6092], ["H", "2i", 0.1772, 0.863, 0.3721], ["H", "2i", 0.2631, 0.3662, 0.4616], ["H", "2i", 0.2683, 0.5365, 0.7553], ["H", "2i", 0.2633, 0.6212, 0.2295], ["H", "2i", 0.2662, 0.2658, 0.6966], ["H", "2i", 0.3354, 0.7743, 0.6114], ["H", "2i", 0.3214, 0.6346, 0.3769], ["H", "2i", 0.3278, 0.3011, 0.8445], ["H", "2i", 0.4102, 0.7617, 0.7552], ["H", "2i", 0.3996, 0.0363, 0.6993], ["H", "2i", 0.4185, 0.0584, 0.8413], ["H", "2i", 0.4818, 0.1757, 0.5761], ["C", "2i", 0.0024, 0.2766, 0.3155], ["C", "2i", 0.0687, 0.2755, 0.4587], ["C", "2i", 0.0786, 0.7268, 0.8281], ["C", "2i", 0.1381, 0.6866, 0.6114], ["C", "2i", 0.2034, 0.6842, 0.7544], ["C", "2i", 0.2829, 0.7668, 0.0883], ["C", "2i", 0.3378, 0.7678, 0.2295], ["C", "2i", 0.3797, 0.7829, 0.3727], ["C", "2i", 0.4679, 0.1838, 0.6982], ["C", "2i", 0.4925, 0.7989, 0.1582], ["O", "2i", 0.1741, 0.6056, 0.0742], ["O", "2i", 0.1779, 0.2098, 0.1728], ["O", "2i", 0.215, 0.9027, 0.0452], ["O", "2i", 0.2282, 0.6958, 0.8904]], "relaxed_in": "r²SCAN+rVV10", "starting_structure": "a measured one from the Crystallography Open Database"}, "values": {"net_doping_per_cm3": [1e+18, 1e+19, 1e+20, 1e+21], "seebeck_coefficient_microvolt_per_K": {"300 K": [671, 472, 274, 76], "600 K": [714, 516, 317, 113], "900 K": [732, 534, 335, 128]}, "seebeck_coefficient_with_scattering_by_density_of_states_microvolt_per_K": {"300 K": [679, 480, 281, 68], "600 K": [709, 510, 310, 99], "900 K": [723, 525, 325, 115]}, "seebeck_coefficient_by_axis_microvolt_per_K": {"best conducting": {"300 K": [672, 474, 274, 75], "600 K": [714, 515, 316, 111], "900 K": [731, 532, 333, 126]}, "second": {"300 K": [631, 433, 238, 133], "600 K": [744, 546, 350, 169], "900 K": [778, 579, 381, 181]}, "third": {"300 K": [658, 459, 262, 83], "600 K": [718, 519, 321, 124], "900 K": [744, 546, 347, 145]}}, "conductivity_over_relaxation_time_1e18_per_ohm_m_s": {"300 K": [0.0084, 0.084, 0.83, 7.2], "600 K": [0.007, 0.07, 0.69, 6.0], "900 K": [0.0057, 0.057, 0.56, 4.8]}, "conductivity_over_relaxation_time_by_axis_1e18_per_ohm_m_s": {"best conducting": {"300 K": [0.024, 0.24, 2.4, 21], "600 K": [0.02, 0.2, 2.0, 17], "900 K": [0.016, 0.16, 1.6, 14]}, "second": {"300 K": [0.00076, 0.0076, 0.07, 0.49], "600 K": [0.00062, 0.0062, 0.061, 0.62], "900 K": [0.0006, 0.006, 0.06, 0.6]}, "third": {"300 K": [7e-06, 7e-05, 0.00068, 0.0056], "600 K": [5.6e-06, 5.6e-05, 0.00056, 0.0049], "900 K": [4.7e-06, 4.7e-05, 0.00047, 0.0042]}}, "fermi_level_below_the_valence_band_top_eV": {"300 K": [-0.15, -0.09, -0.03, 0.07], "600 K": [-0.34, -0.23, -0.1, 0.05], "900 K": [-0.55, -0.37, -0.19, 0.02]}, "conductivity_mass_in_electron_masses": {"300 K": [3.3, 3.4, 3.4, 3.9], "600 K": [4.0, 4.0, 4.1, 4.7], "900 K": [5.0, 5.0, 5.0, 5.9]}, "seebeck_mass_in_electron_masses": {"300 K": [4.0, 3.9, 3.8, 2.6], "600 K": [2.8, 2.8, 2.7, 2.1], "900 K": [2.1, 2.1, 2.1, 1.6]}, "highest_power_factor_over_relaxation_time_1e10_W_per_m_K2_s": {"300 K": 7.7, "600 K": 10, "900 K": 9.7}, "doping_at_that_power_factor_per_cm3": {"300 K": 3e+20, "600 K": 4e+20, "900 K": 5e+20}, "seebeck_coefficient_at_that_power_factor_microvolt_per_K": {"300 K": 183, "600 K": 189, "900 K": 196}, "gap_of_these_bands_eV": 4.38}, "ground_state": {"method": "r²SCAN+rVV10", "program": "dft", "energy_above_hull_meV_per_atom": 60, "magnetic_order": "none"}, "notes_on_the_results": {"notes": ["The bands have a gap of 4.38 eV, against a gap of 4.64 eV without spin–orbit coupling.", "The sums count the calculated bands' states within 1.2 eV of the band edges, with BoltzTraP2's limit on the Fermi function's argument (fd._FD_XMAX) set to 60. For the second set, our script finds the mean squared velocity at each energy in bins of 0.005 meV, on up to eight randomly shifted k-meshes.", "BoltzTraP2 interpolated the bands from 1,636 k-points that symmetry leaves distinct, and misses further points near the edges by about 1 meV. The crystal's lattice planes lie up to 17.7 Å apart, so each k-point near a band edge was put on a line of 16 across the zone, at right angles to those planes. As a check, the sums were repeated with lines of half as many, and with a Fourier series that is smoother from one line to the next, each time with other random shifts. That changes the given tables of Seebeck coefficients and conductivities by 5% or less, with a coefficient's size taken as at least 86 μV/K and at most 500.", "The values without an axis are for grains of all orientations side by side. In so low a symmetry the axes are the conductivity's principal ones, which are found anew at each doping and temperature. It can conduct under 5% as well along the second and along the third as it does at best, so the coefficient there is of little use.", "The remaining notes are on the crystal's structure and ground state.", "Its volume ends 5% smaller than in the measured structure from which it began. The calculation leaves out thermal and zero-point expansion."]}, "run_times": {"this_property": ["r²SCAN single point, 2 runs (66 atoms): 10 s (16 k-points) and 28 s (80 k-points) on 16 vCPUs (AMD EPYC).", "r²SCAN single point with band energies, 2 runs (66 atoms, 16 k-points): 23 s (bands at 45 k-points) and 29 s (bands at 67 k-points) on 16 vCPUs (AMD EPYC).", "r²SCAN+SOC single point with band energies, 2 runs (66 atoms, 16 k-points): 51 s (bands at 42 k-points) and 3.6 min (bands at 171 k-points) on 16 vCPUs (Intel Xeon).", "r²SCAN+SOC single point with band energies, 8 runs (66 atoms, 16 k-points): from 2.9 min (bands at 184 k-points) to 5.6 min (bands at 183 k-points) on 16 vCPUs (Intel Xeon), summing to 30 min.", "BoltzTraP2, band interpolation and Boltzmann transport, 3 runs (66 atoms, 14 bands): from 17 s (820 irreducible k-points) to 96 s (1,636 irreducible k-points) on 4 vCPUs (Intel Xeon), summing to 3.0 min.", "Together these used 9.9 vCPU-hours."]}}